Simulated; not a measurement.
{"formula": "YIrSi", "space_group": "Pnma", "property": "Bader charges", "method": {"name": "r²SCAN, with Bader's analysis of the density", "program": "our DFT code", "known_error": "In our tests on over 100 crystals, our DFT code's and VASP's mean charges of an element differed by 0.01 e in the median, and by about 0.3 e at most, in perchlorates, where our DFT code's match a calculation with all the electrons."}, "notes": ["A Bader charge is not an oxidation state: in a salt it's usually smaller, and in an alloy it also counts how the atoms share the space.", "Our own script averages the atoms' charges, and gives any maximum of the density on a bond between two like atoms of a non-metal or metalloid to those atoms.", "Electrons between the atoms, as in an electride, count as an atom's unless the density has a maximum there.", "The values leave out spin–orbit coupling."], "structure": {"cell": {"a": 6.855, "b": 4.223, "c": 7.424}, "sites": [["Y", "4c", 0.0012, 0.25, 0.1876], ["Ir", "4c", 0.1558, 0.25, 0.5665], ["Si", "4c", 0.3001, 0.25, 0.8913]], "relaxed_in": "r²SCAN", "starting_structure": "a calculated one from the Materials Project"}, "values": {"mean_charges_e": {"Y": 1.7, "Ir": -1.78, "Si": 0.08}, "mean_basin_volumes_Å3": {"Y": 14.2, "Ir": 24.4, "Si": 15.2}}, "ground_state": {"method": "r²SCAN", "program": "our DFT code", "energy_above_hull_meV_per_atom": 0, "magnetic_order": "none"}, "notes_on_the_results": {"notes": ["The remaining notes are on the crystal's structure and ground state.", "An estimate puts this formula's other structure higher. It rests on a stored DFT result in ABINIT's r²SCAN, shifted by a fit to the scale of our DFT code's r²SCAN. Only the shift depends on a structure that a learned potential relaxed."]}, "run_times": {"this_property": ["Our DFT code, r²SCAN single point with Bader charges (12 atoms, 400 k-points): 31 s on 4 vCPUs (AMD EPYC)."]}}